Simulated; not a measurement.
{"formula": "MgCuIn2", "space_group": "Cmcm", "property": "plasma frequency and Fermi velocity", "method": {"name": "r²SCAN", "program": "The DFT code and BoltzTraP2 26.3.1", "known_error": "In our tests on 28 metals, its plasma frequencies missed the measured ones by 13% in the median and were mostly too high, most of all in the magnets Fe and FeSn, at 1.7 and 2.6 times the measured."}, "notes": ["BoltzTraP2 interpolated the bands from 2665 irreducible k-points. The sums over the Fermi surface are at 300 K, without spin–orbit coupling. The plasma frequency is Drude's, unscreened. All electrons are taken to have one mean free path λ, which isn't calculated. Correlations that make electrons heavier are left out."], "values": {"plasma_frequency_eV": 6.3, "rms_fermi_velocity_1e5_m_per_s": 11.1, "resistivity_times_mean_free_path_1e-16_ohm_m2": 14.5, "lowest_plasma_frequency_eV": 5.29, "highest_plasma_frequency_eV": 6.76, "resistivity_times_mean_free_path_along_best_axis_1e-16_ohm_m2": 12.5, "resistivity_times_mean_free_path_along_worst_axis_1e-16_ohm_m2": 19.5}, "structure": {"cell": {"a": 4.245, "b": 9.926, "c": 7.631}, "sites": [["Mg", "4c", 0, 0.0647, 0.25], ["Cu", "4c", 0, 0.7825, 0.25], ["In", "8f", 0, 0.3582, 0.0507]], "relaxed_in": "r²SCAN", "starting_structure": "a calculated one from the Alexandria database"}, "ground_state": {"method": "r²SCAN", "program": "dft", "energy_above_hull_meV_per_atom": 20, "magnetic_order": "none"}, "notes_on_the_results": {"notes": ["The plasma frequency is 6.76 eV along c, 6.74 along a and 5.29 along b, with a root mean square of 6.30. On their own k-mesh, these sums have 0.25 states per eV and atom at the Fermi level.", "The resistivity times λ is 12.5 × 10⁻¹⁶ Ω m² along a, 13.2 along c and 19.5 along b, with a harmonic mean of 14.5.", "The remaining notes are on the crystal's structure and ground state.", "The crystal's relaxation began in space group P2_1/m with 8 atoms in the primitive cell, and ended within 0.03 Å of the higher symmetry of space group Cmcm."]}, "run_times": {"this_property": ["r²SCAN single point with band energies, 8 runs (8 atoms, 288 k-points): from 8 s (bands at 138 k-points) to 27 s (bands at 1,332 k-points) on 16 vCPUs (AMD EPYC), summing to 2.3 min.", "BoltzTraP2, band interpolation and Boltzmann transport, 4 runs (8 atoms, 6 bands): from 11 s (138 irreducible k-points) to 45 s (2,665 irreducible k-points) on 4 vCPUs (AMD EPYC), summing to 82 s.", "Together these used 42 vCPU-minutes."]}}